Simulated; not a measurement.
{"material": "Si₀.₄₃₇₅Ge₀.₄₆₈₇₅Sn₀.₀₉₃₇₅/Ge on Ge(001)", "family": "junctions of silicon, germanium and tin", "design": {"substrate": "Ge", "face": "001", "first": "Si0.4375Ge0.46875Sn0.09375", "second": "Ge"}, "junction": "Si₀.₄₃₇₅Ge₀.₄₆₈₇₅Sn₀.₀₉₃₇₅/Ge on Ge(001)", "substrate": "Ge", "face": "001", "method": "VASP 6.6.1. Each layer is strained to the substrate's lattice and relaxed in r²SCAN+rVV10. Its band edges are HSE06's, plus the shift that spin–orbit coupling gives the valence edge in r²SCAN. A superlattice of the two, relaxed in r²SCAN, lines them up. An alloy's conduction edge is the centre of its lowest unfolded valley. In the first layer, high levels have a lower weight in that centre, which falls to nothing between 1.2 and 1.6 eV above the mean energy of the lower half of the valley's weight. In the first layer, the small cell gives only each valley's mean over its equivalent points, which is split as the same strain splits it in the parent crystals, by their HSE06 runs. A parent with no gap, or with no run under this sign of strain, takes a similar crystal's splitting. In group IV, X keeps the small cell's own splitting. An alloy's valence edge comes from the centre of its cell's three top levels, split again by the standard three-band formula, with its parents' calculated splitting under this strain and the cell's own strength of spin–orbit coupling.", "check_against_measurements": {"summary": "Against 19 measured junctions on (001), the barrier for holes missed by 0.10 eV on average, which passed narrowly. Most were measured by only one laboratory each, 17 have pure silicon as one side, and only three differ in tin, by up to 10%. The four barriers for electrons all join silicon to alloys with at most 35% germanium, so those in germanium-rich or tin alloys are unchecked, as are junctions of germanium with its tin alloys, the (110) face and the gaps.", "properties": {"barrier for holes": {"bar": "met", "least_change_taken_as_resolved": "0.2 eV"}, "barrier for electrons": {"bar": "missed, with only four measured junctions against the six needed, though those were 0.05 eV off on average", "least_change_taken_as_resolved": "0.2 eV"}}}, "limits": "The atoms are at rest and the interfaces abrupt. Each layer is taken as coherent and uniform, whether or not it could be grown so. This method's gaps are mostly too small, by up to about 0.3 eV in cubic III–V compounds, 0.5 in cubic II–VI ones and 0.9 in ZnO, so it can close a narrow gap that is really open. Against the centre of the top levels in cells of 256 atoms, in r²SCAN without spin–orbit coupling, an alloy's valence edge was mostly within 0.04 eV, but up to 0.12 too low in alloys of very unlike anions, whose highest, partly localised level lay up to 0.18 above it. The small cell also mixes the valleys, so the conduction edge can lie 0.3 eV or more above the cell's lowest level, and is then uncertain by about 0.1. The check against measurements was made without the lower weight of high levels or the parents' splitting of the valleys, so it doesn't test those steps.", "definition": "A barrier is the step in energy that a carrier meets in passing from the first layer into the second, as the mean of the superlattice's two interfaces. For electrons it is the second layer's conduction edge less the first's, and for holes the first layer's valence edge less the second's.", "barriers_eV": {"HSE06": {"electrons": 0.084, "holes": -0.219}, "HSE06 with spin–orbit coupling": {"electrons": 0.084, "holes": -0.243}}, "alignment_as_calculated": "of type II, with electrons in the first layer and holes in the second, whose edges lie 0.63 eV apart, though its smaller barrier is near enough to zero for the method's error to change the type", "first_layer": {"material": "Si0.4375Ge0.46875Sn0.09375", "cell": "one special quasirandom structure of 32 atoms", "unstrained_a_by_Vegards_law_A": 5.637, "mean_strain_in_plane_percent": 0.23, "strain_along_growth_axis_percent": -0.35, "mean_tensile_stress_in_plane_GPa": 0.5, "mean_bond_lengths_A": {"Ge–Ge": 2.447, "Ge–Sn": 2.582, "Si–Ge": 2.419, "Si–Si": 2.366, "Si–Sn": 2.555}, "band_gap_eV": {"HSE06": 0.947, "HSE06 with spin–orbit coupling": 0.875}, "HSE06_valleys_above_conduction_edge_eV": {"Δ": [0.04, 0.04, 0.0], "X": [0.15, 0.15, 0.02], "L": [0.23, 0.23, 0.23, 0.23], "Γ": [0.93]}, "splitting_of_top_two_valence_bands_from_its_parents_under_this_strain_eV": 0.021, "small_cells_own_highest_level_above_the_valence_edge_eV": 0.01, "structure_before_relaxing": {"cell_A": [[7.99, 0.0, 0.0], [0.0, 7.99, 0.0], [0.0, 0.0, 11.25]], "symbols": ["Si", "Ge", "Si", "Ge", "Ge", "Ge", "Ge", "Si", "Ge", "Si", "Ge", "Ge", "Ge", "Si", "Sn", "Ge", "Si", "Ge", "Si", "Si", "Sn", "Ge", "Si", "Sn", "Si", "Si", "Si", "Ge", "Ge", "Si", "Ge", "Si"], "positions_A": [[0.0, 0.0, 0.703], [1.998, 0.0, 2.109], [1.998, 1.998, 3.516], [0.0, 1.998, 4.922], [0.0, 0.0, 6.328], [1.998, 0.0, 7.734], [1.998, 1.998, 9.14], [0.0, 1.998, 10.547], [0.0, 3.995, 0.703], [1.998, 3.995, 2.109], [1.998, 5.993, 3.516], [0.0, 5.993, 4.922], [0.0, 3.995, 6.328], [1.998, 3.995, 7.734], [1.998, 5.993, 9.14], [0.0, 5.993, 10.547], [3.995, 0.0, 0.703], [5.993, 0.0, 2.109], [5.993, 1.998, 3.516], [3.995, 1.998, 4.922], [3.995, 0.0, 6.328], [5.993, 0.0, 7.734], [5.993, 1.998, 9.14], [3.995, 1.998, 10.547], [3.995, 3.995, 0.703], [5.993, 3.995, 2.109], [5.993, 5.993, 3.516], [3.995, 5.993, 4.922], [3.995, 3.995, 6.328], [5.993, 3.995, 7.734], [5.993, 5.993, 9.14], [3.995, 5.993, 10.547]]}, "structure_after_relaxing": {"cell_A": [[7.99, 0.0, 0.0], [0.0, 7.99, 0.0], [0.0, 0.0, 11.235]], "symbols": ["Si", "Ge", "Si", "Ge", "Ge", "Ge", "Ge", "Si", "Ge", "Si", "Ge", "Ge", "Ge", "Si", "Sn", "Ge", "Si", "Ge", "Si", "Si", "Sn", "Ge", "Si", "Sn", "Si", "Si", "Si", "Ge", "Ge", "Si", "Ge", "Si"], "positions_A": [[-0.024, 0.049, 0.709], [1.99, 0.019, 2.093], [2.016, 2.042, 3.465], [-0.02, 2.017, 4.835], [-0.033, 0.004, 6.258], [1.896, 0.077, 7.698], [1.865, 2.044, 9.093], [-0.033, 2.007, 10.555], [-0.019, 3.947, 0.763], [1.999, 3.981, 2.099], [1.967, 5.953, 3.475], [-0.035, 5.974, 4.888], [-0.021, 3.99, 6.31], [1.985, 3.918, 7.625], [2.021, 5.953, 9.169], [-0.077, 5.994, 10.665], [4.022, -0.089, 0.779], [6.004, 0.007, 2.146], [5.973, 2.044, 3.468], [4.009, 2.098, 4.763], [4.019, 0.05, 6.259], [6.085, 0.014, 7.812], [6.118, 2.036, 9.099], [4.018, 2.012, 10.551], [4.018, 4.083, 0.836], [5.996, 3.994, 2.143], [6.02, 5.951, 3.475], [4.026, 5.892, 4.824], [4.021, 3.933, 6.306], [6.012, 3.969, 7.736], [5.982, 5.945, 9.184], [4.087, 5.976, 10.676]]}}, "second_layer": {"material": "Ge", "cell": "four atoms", "unstrained_a_by_Vegards_law_A": 5.65, "mean_strain_in_plane_percent": 0.0, "strain_along_growth_axis_percent": 0.0, "mean_tensile_stress_in_plane_GPa": -0.0, "mean_bond_lengths_A": {"Ge–Ge": 2.447}, "band_gap_eV": {"HSE06": 0.812, "HSE06 with spin–orbit coupling": 0.716}, "HSE06_valleys_above_conduction_edge_eV": {"L": [-0.0, -0.0, 0.0, 0.0], "Γ": [0.09], "Δ": [0.24, 0.24, 0.24], "X": [0.44, 0.44, 0.44]}, "r2SCAN_splitting_of_top_two_valence_bands_eV": 0.0, "structure_before_relaxing": {"cell_A": [[3.995, 0.0, 0.0], [0.0, 3.995, 0.0], [0.0, 0.0, 5.65]], "symbols": ["Ge", "Ge", "Ge", "Ge"], "positions_A": [[0.0, 0.0, 0.706], [1.998, 0.0, 2.119], [1.998, 1.998, 3.531], [0.0, 1.998, 4.944]]}, "structure_after_relaxing": {"cell_A": [[3.995, 0.0, 0.0], [0.0, 3.995, 0.0], [0.0, 0.0, 5.65]], "symbols": ["Ge", "Ge", "Ge", "Ge"], "positions_A": [[0.0, 0.0, 0.706], [1.998, 0.0, 2.119], [1.998, 1.998, 3.531], [0.0, 1.998, 4.944]]}}, "superlattice_before_relaxing": {"cell_A": [[7.99, 0.0, 0.0], [0.0, 7.99, 0.0], [0.0, 0.0, 33.802]], "symbols": ["Si", "Ge", "Si", "Ge", "Ge", "Ge", "Ge", "Si", "Ge", "Si", "Ge", "Ge", "Ge", "Si", "Sn", "Ge", "Si", "Ge", "Si", "Si", "Sn", "Ge", "Si", "Sn", "Si", "Si", "Si", "Ge", "Ge", "Si", "Ge", "Si", "Si", "Ge", "Si", "Ge", "Ge", "Si", "Ge", "Ge", "Si", "Ge", "Si", "Si", "Si", "Si", "Si", "Ge", "Ge", "Ge", "Ge", "Ge", "Ge", "Ge", "Ge", "Ge", "Ge", "Ge", "Ge", "Ge", "Ge", "Ge", "Ge", "Ge", "Ge", "Ge", "Ge", "Ge", "Ge", "Ge", "Ge", "Ge", "Ge", "Ge", "Ge", "Ge", "Ge", "Ge", "Ge", "Ge", "Ge", "Ge", "Ge", "Ge", "Ge", "Ge", "Ge", "Ge", "Ge", "Ge", "Ge", "Ge", "Ge", "Ge", "Ge", "Ge"], "positions_A": [[7.966, 0.049, 0.709], [1.99, 0.019, 2.093], [2.016, 2.042, 3.465], [7.971, 2.017, 4.835], [7.957, 0.004, 6.258], [1.896, 0.077, 7.698], [1.865, 2.044, 9.093], [7.957, 2.007, 10.555], [7.971, 3.947, 0.763], [1.999, 3.981, 2.099], [1.967, 5.953, 3.475], [7.956, 5.974, 4.888], [7.969, 3.99, 6.31], [1.985, 3.918, 7.625], [2.021, 5.953, 9.169], [7.913, 5.994, 10.665], [4.022, 7.901, 0.779], [6.004, 0.007, 2.146], [5.973, 2.044, 3.468], [4.009, 2.098, 4.763], [4.019, 0.05, 6.259], [6.085, 0.014, 7.812], [6.118, 2.036, 9.099], [4.018, 2.012, 10.551], [4.018, 4.083, 0.836], [5.996, 3.994, 2.143], [6.02, 5.951, 3.475], [4.026, 5.892, 4.824], [4.021, 3.933, 6.306], [6.012, 3.969, 7.736], [5.982, 5.945, 9.184], [4.087, 5.976, 10.676], [7.966, 0.049, 11.944], [1.99, 0.019, 13.327], [2.016, 2.042, 14.7], [7.971, 2.017, 16.07], [7.971, 3.947, 11.998], [1.999, 3.981, 13.334], [1.967, 5.953, 14.71], [7.956, 5.974, 16.123], [4.022, 7.901, 12.014], [6.004, 0.007, 13.381], [5.973, 2.044, 14.703], [4.009, 2.098, 15.998], [4.018, 4.083, 12.071], [5.996, 3.994, 13.378], [6.02, 5.951, 14.709], [4.026, 5.892, 16.059], [7.99, 7.99, 17.558], [1.998, 7.99, 18.971], [1.998, 1.998, 20.384], [7.99, 1.998, 21.796], [7.99, 7.99, 23.208], [1.998, 7.99, 24.621], [1.998, 1.998, 26.034], [7.99, 1.998, 27.446], [7.99, 7.99, 28.858], [1.998, 7.99, 30.271], [1.998, 1.998, 31.684], [7.99, 1.998, 33.096], [7.99, 3.995, 17.558], [1.998, 3.995, 18.971], [1.998, 5.993, 20.384], [7.99, 5.993, 21.796], [7.99, 3.995, 23.208], [1.998, 3.995, 24.621], [1.998, 5.993, 26.034], [7.99, 5.993, 27.446], [7.99, 3.995, 28.858], [1.998, 3.995, 30.271], [1.998, 5.993, 31.684], [7.99, 5.993, 33.096], [3.995, 7.99, 17.558], [5.993, 7.99, 18.971], [5.993, 1.998, 20.384], [3.995, 1.998, 21.796], [3.995, 7.99, 23.208], [5.993, 7.99, 24.621], [5.993, 1.998, 26.034], [3.995, 1.998, 27.446], [3.995, 7.99, 28.858], [5.993, 7.99, 30.271], [5.993, 1.998, 31.684], [3.995, 1.998, 33.096], [3.995, 3.995, 17.558], [5.993, 3.995, 18.971], [5.993, 5.993, 20.384], [3.995, 5.993, 21.796], [3.995, 3.995, 23.208], [5.993, 3.995, 24.621], [5.993, 5.993, 26.034], [3.995, 5.993, 27.446], [3.995, 3.995, 28.858], [5.993, 3.995, 30.271], [5.993, 5.993, 31.684], [3.995, 5.993, 33.096]]}, "superlattice_after_relaxing": {"cell_A": [[7.99, 0.0, 0.0], [0.0, 7.99, 0.0], [0.0, 0.0, 33.802]], "symbols": ["Si", "Ge", "Si", "Ge", "Ge", "Ge", "Ge", "Si", "Ge", "Si", "Ge", "Ge", "Ge", "Si", "Sn", "Ge", "Si", "Ge", "Si", "Si", "Sn", "Ge", "Si", "Sn", "Si", "Si", "Si", "Ge", "Ge", "Si", "Ge", "Si", "Si", "Ge", "Si", "Ge", "Ge", "Si", "Ge", "Ge", "Si", "Ge", "Si", "Si", "Si", "Si", "Si", "Ge", "Ge", "Ge", "Ge", "Ge", "Ge", "Ge", "Ge", "Ge", "Ge", "Ge", "Ge", "Ge", "Ge", "Ge", "Ge", "Ge", "Ge", "Ge", "Ge", "Ge", "Ge", "Ge", "Ge", "Ge", "Ge", "Ge", "Ge", "Ge", "Ge", "Ge", "Ge", "Ge", "Ge", "Ge", "Ge", "Ge", "Ge", "Ge", "Ge", "Ge", "Ge", "Ge", "Ge", "Ge", "Ge", "Ge", "Ge", "Ge"], "positions_A": [[7.988, 0.006, 0.736], [2.006, 0.033, 2.098], [2.008, 2.047, 3.467], [7.96, 2.019, 4.823], [7.952, -0.006, 6.235], [1.888, 0.075, 7.691], [1.859, 2.049, 9.089], [7.955, 2.016, 10.565], [7.99, 3.988, 0.726], [2.007, 3.964, 2.074], [1.997, 5.944, 3.449], [7.952, 5.969, 4.835], [7.964, 3.998, 6.29], [1.98, 3.919, 7.613], [2.019, 5.948, 9.172], [7.911, 5.981, 10.683], [3.995, 7.994, 0.722], [5.982, -0.002, 2.103], [5.977, 2.047, 3.424], [4.017, 2.101, 4.743], [4.022, 0.056, 6.253], [6.089, 0.011, 7.81], [6.125, 2.04, 9.096], [4.02, 2.015, 10.546], [3.994, 3.99, 0.753], [5.981, 3.996, 2.075], [5.988, 5.942, 3.435], [4.029, 5.886, 4.828], [4.024, 3.926, 6.302], [6.016, 3.971, 7.73], [5.985, 5.939, 9.189], [4.091, 5.972, 10.681], [7.964, 0.053, 11.938], [1.988, 0.021, 13.31], [2.04, 2.016, 14.711], [8.003, 2.008, 16.068], [7.967, 3.94, 12.048], [2.022, 3.979, 13.368], [1.973, 5.978, 14.716], [7.964, 5.989, 16.133], [4.026, 7.902, 12.01], [6.008, 0.016, 13.381], [5.958, 2.018, 14.759], [3.989, 1.997, 16.089], [4.023, 4.08, 12.082], [5.973, 3.989, 13.434], [6.016, 5.98, 14.732], [4.019, 5.998, 16.089], [7.992, 8.009, 17.515], [2.005, 7.998, 18.926], [2.003, 1.998, 20.357], [7.993, 1.997, 21.776], [7.991, 7.987, 23.193], [1.995, 7.988, 24.621], [1.995, 1.999, 26.041], [7.99, 1.997, 27.469], [7.99, 7.989, 28.894], [2.008, 7.99, 30.305], [2.004, 1.992, 31.732], [7.984, 1.965, 33.136], [7.993, 3.982, 17.531], [2.009, 3.992, 18.932], [2.005, 5.996, 20.344], [7.989, 5.995, 21.759], [7.991, 4.0, 23.19], [1.995, 3.998, 24.618], [1.995, 5.991, 26.044], [7.991, 5.993, 27.47], [7.99, 3.996, 28.892], [1.997, 3.995, 30.316], [2.003, 5.998, 31.732], [7.994, 6.024, 33.15], [3.996, 8.021, 17.489], [5.987, 8.008, 18.926], [5.988, 1.998, 20.367], [3.994, 1.997, 21.786], [3.996, 7.988, 23.203], [5.996, 7.989, 24.621], [5.996, 1.999, 26.041], [3.995, 2.001, 27.46], [3.995, 7.989, 28.874], [5.981, 7.986, 30.305], [5.983, 1.992, 31.723], [3.998, 2.002, 33.168], [3.996, 3.969, 17.488], [5.984, 3.981, 18.932], [5.987, 5.996, 20.336], [3.998, 5.996, 21.773], [3.995, 3.999, 23.199], [5.996, 3.997, 24.617], [5.995, 5.991, 26.044], [3.995, 5.989, 27.461], [3.994, 3.996, 28.891], [5.992, 3.998, 30.315], [5.985, 5.997, 31.74], [3.989, 5.987, 33.177]]}, "run_times": ["r²SCAN+rVV10 relaxation of a strained layer in VASP, 2 runs (4 to 32 atoms): 76 to 2,083 s each on 16 vCPUs (AMD EPYC, Intel Xeon).", "r²SCAN and HSE06 levels of a strained layer in VASP, 2 runs (4 to 32 atoms): 237 to 2,986 s each on 16 vCPUs (AMD EPYC, Intel Xeon).", "r²SCAN levels of a strained layer, without and with spin–orbit coupling, in VASP, 2 runs (4 to 32 atoms): 44 to 900 s each on 16 vCPUs (AMD EPYC).", "r²SCAN relaxation of the superlattice in VASP (96 atoms): 953 s on 60 vCPUs (Intel Xeon)."]}